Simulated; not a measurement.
{"formula": "C22H28Br2N4O2PdS2", "space_group": "P-1", "property": "Bader charges", "method": {"name": "r²SCAN+rVV10, with Bader's analysis of the density", "program": "our DFT code", "known_error": "In our tests on over 100 crystals, our DFT code's and VASP's mean charges of an element differed by 0.01 e in the median, and by about 0.3 e at most, in perchlorates, where our DFT code's match a calculation with all the electrons."}, "notes": ["Sites are numbered by element in the order of the structure's list, and are given only where an element's atoms differ by 0.05 e or more.", "A Bader charge is not an oxidation state: in a salt it's usually smaller, and in an alloy it also counts how the atoms share the space.", "Our own script averages the atoms' charges, and gives any maximum of the density on a bond between two like atoms of a non-metal or metalloid to those atoms.", "The remaining notes are on the crystal's structure and ground state.", "In a crystal of molecules, the gap in r²SCAN+rVV10 was typically 35 to 45% narrower than by G₀W₀ in our tests."], "structure": {"cell": {"a": 8.309, "b": 8.757, "c": 9.754, "alpha": 104.85, "beta": 111.67, "gamma": 97.53}, "sites": [["N", "2i", 0.0813, 0.2746, 0.6711], ["N", "2i", 0.1278, 0.9586, 0.3781], ["H", "2i", 0.0035, 0.2611, 0.557], ["H", "2i", 0.1517, 0.0512, 0.337], ["H", "2i", 0.1396, 0.5713, 0.6346], ["H", "2i", 0.1562, 0.5569, 0.14], ["H", "2i", 0.2131, 0.4832, 0.868], ["H", "2i", 0.2638, 0.4465, 0.5673], ["H", "2i", 0.2477, 0.759, 0.0272], ["H", "2i", 0.3543, 0.3718, 0.8139], ["H", "2i", 0.3423, 0.577, 0.4108], ["H", "2i", 0.3805, 0.208, 0.4304], ["H", "2i", 0.4177, 0.7386, 0.8719], ["H", "2i", 0.4422, 0.7374, 0.7004], ["H", "2i", 0.4658, 0.0276, 0.8157], ["H", "2i", 0.4564, 0.3862, 0.1928], ["Pd", "1a", 0, 0, 0], ["C", "2i", 0.0247, 0.1619, 0.7225], ["C", "2i", 0.2338, 0.4148, 0.7675], ["C", "2i", 0.2376, 0.9693, 0.5289], ["C", "2i", 0.2568, 0.522, 0.6726], ["C", "2i", 0.2786, 0.6532, 0.2087], ["C", "2i", 0.3312, 0.7653, 0.145], ["C", "2i", 0.3838, 0.6641, 0.3613], ["C", "2i", 0.4034, 0.1032, 0.6139], ["C", "2i", 0.425, 0.6605, 0.7682], ["C", "2i", 0.4585, 0.2141, 0.5495], ["C", "2i", 0.4898, 0.8857, 0.2326], ["O", "2i", 0.1999, 0.8717, 0.5897], ["S", "2i", 0.1414, 0.1733, 0.9112], ["Br", "2i", 0.063, 0.2472, 0.2206]], "relaxed_in": "r²SCAN+rVV10", "starting_structure": "a measured one from the Crystallography Open Database"}, "values": {"mean_charges_e": {"N": -1.31, "H": 0.11, "Pd": 0.42, "C": 0.22, "O": -1.21, "S": 0.1, "Br": -0.47}, "charges_of_unlike_sites_e": {"H1": 0.52, "H2": 0.48, "H3": 0.02, "H4": 0.07, "H5": 0.04, "H6": 0.0, "H7": 0.08, "H8": 0.05, "H9": 0.07, "H10": 0.06, "H11": 0.0, "H12": 0.02, "H13": 0.1, "H14": 0.02, "C1": 0.87, "C2": 0.35, "C3": 1.46, "C4": 0.03, "C5": -0.04, "C6": -0.04, "C7": -0.02, "C8": -0.03, "C9": -0.01, "C10": -0.05, "C11": -0.04}, "mean_basin_volumes_Å3": {"N": 13.0, "H": 6.1, "Pd": 22.0, "C": 9.4, "O": 16.2, "S": 26.4, "Br": 36.3}}, "ground_state": {"method": "r²SCAN+rVV10", "program": "our DFT code", "energy_above_hull_meV_per_atom": 165, "magnetic_order": "none"}, "notes_on_the_results": {"notes": ["The remaining notes are on the crystal's structure and ground state.", "Its volume ends 7% smaller than in the measured structure from which it began. The calculation leaves out thermal and zero-point expansion."]}, "run_times": {"this_property": ["Our DFT code, r²SCAN+rVV10 single point with Bader charges (61 atoms, 80 k-points): 43 s on 16 vCPUs (AMD EPYC)."]}}